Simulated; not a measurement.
{"subject": "a clean grain boundary", "material": "W (bcc)", "boundary": "Σ9 (114)[1-10] symmetric tilt boundary", "method": "Plane-wave PAW DFT in our DFT code, at 0 K, without vibrations or spin–orbit coupling. The cell is a periodic bicrystal of 34 atoms, with two equivalent boundaries about 13 Å apart. r²SCAN relaxed its atoms (to 0.01 eV/Å, from a shaken start in place of the program's test for saddles) and its third vector, with the other two held at r²SCAN's bulk lattice. The boundary's energy is the bicrystal's excess over the perfect crystal, on the same k-points in the plane. The work of separation is the energy to part one boundary into two faces in the same repeat, so it has no plastic work and no larger reconstruction. The faces are as the cut leaves them, and may keep part of the boundary. r²SCAN relaxed the faces on a coarser mesh, and their energy is on the bicrystal's. The values in PBEsol and RPBE are single points on r²SCAN's structures, scaled evenly to each method's own bulk volume. The bicrystal's mesh has 160 k-points, a Gaussian smearing of 0.15 eV is extrapolated to none, and the smooth cutoff's middle is 450 eV in r²SCAN, 450 eV in PBEsol and 450 eV in RPBE. The search for lower electronic states was on for these energies.", "search": "Potentials only proposed the structures. 4,197 trials, many with annealing, varied the grains' slide and the boundary's number of atoms, in repeats of up to 4 coincidence cells. Most ran on the learned potential NEP89, and the learned potential PET-MAD ranked the best. The first two searches, which were independent, ended on the same energy. r²SCAN relaxed 2 candidates, and this is the lowest that ended soundly, or the simplest within 0.003 J/m² plus 0.7% of it. The cut is the weakest that the potential found among 19 flat and wavy ones.", "lab_check": "This sort missed its lab check, of clean boundaries in metals. The median of three of our higher-energy boundaries stood for a polycrystal. The energies were measured hot, and ours are at 0 K. Works of separation are unchecked.", "our_tests": "These are of samples from all our crystals. Of 62 boundaries searched again, about three times as long and from other seeds, 4 fell by 3 to 5% in energy and no other by over 1%. In 30, grains 1.7 times as thick changed the energy by 1.3% on average (at most 6.5%), and the excess volume by 0.03 Å (10% of its mean). Relaxing 13 again, with no symmetry and the program's own tolerances and test for saddles, left 12 within 0.5%, while one grain of the other transformed. On six, VASP's r²SCAN was within 3% of our DFT code's in the work of separation, and in the energy within 4%, or 0.003 J/m² for a twin of 0.02.", "geometry": {"relation": "The upper grain is the lower one turned by 180° about the boundary's normal.", "disorientation_deg": 38.9, "lower_grain's_directions": {"x": "[1-10]", "y": "[22-1]"}, "r²SCAN_lattice_constants_A": [3.169, 3.169, 3.169], "in_series": ["symmetric tilt about [1-10], at 38.9° (the tilt angle, which is 0° on (001))", "the misorientation of the (114) twin, on other planes through [1-10], at 0.0° (the plane's inclination to (114))"]}, "boundary_energy_J_m2": {"r²SCAN": 2.654, "PBEsol": 2.543, "RPBE": 2.341}, "work_of_separation_J_m2": {"r²SCAN": 5.47, "PBEsol": 5.66, "RPBE": 4.78}, "agreement": "The methods agree on the sign of the boundary's energy, and span 12% of r²SCAN's value. The methods agree on the sign of the work of separation, and span 16% of r²SCAN's value.", "r²SCAN_form": {"about": "A bond joins atoms within 3.83 Å. An atom is disturbed if its nearest shells, of twelve or more atoms, lie, as a root mean square, over a tenth of the shortest bond from their places in either grain. A hole's radius is the distance from its middle to the nearest nucleus. Counts are for one boundary.", "excess_volume_A3_per_A2": 0.35, "repeat_in_coincidence_cells": 1, "repeat's_area_A2": 21.3, "the_boundary's_plane_is": "no mirror or glide plane", "disturbed_atoms_per_nm2": 28.2, "net_bonds_missing_per_nm2": 14.1, "bonds_cut_in_separation_per_nm2": 51.6, "shortest_distances_A": {"bicrystal": {"W–W": 2.59}, "bulk": {"W–W": 2.74}}, "roomiest_hole's_radius_A": {"bicrystal": 2.22, "bulk": 1.77}}, "r²SCAN_sites": {"about": "The 8 most disturbed of the boundary's unlike sites, and then the bulk's.", "columns": ["element", "height_over_the_boundary_A", "in_each_repeat", "bonds", "shortest_bond_A", "mean_bond_A", "voronoi_volume_A3", "bader_charge_e"], "rows": [["W", 0.05, 1, 11, 2.59, 2.8, 15.6, -0.27], ["W", 0.35, 1, 16, 2.68, 3.16, 19.9, 0.28], ["W", -1.31, 1, 13, 2.68, 2.96, 16.9, -0.07], ["W", 1.45, 1, 13, 2.68, 2.91, 16.1, -0.06], ["W", -2.02, 1, 13, 2.59, 2.97, 17.3, 0.03], ["W", 2.12, 1, 13, 2.63, 2.92, 16.4, -0.03], ["W", -2.69, 1, 14, 2.69, 2.95, 16.6, 0.1], ["W", -3.46, 1, 13, 2.68, 2.9, 16.1, -0.06], ["W", "bulk", null, 14, 2.74, 2.93, 15.9, 0.0]]}, "r²SCAN_structure": {"about": "The relaxed bicrystal, in Cartesian Å. One boundary lies at z = 13.05, and the other at about 0.", "cell": [[4.482, 0.0, 0.0], [-2.241, 4.753, 0.0], [0.0, 0.0, 26.092]], "atoms": ["W -1.12 2.42 0.05", "W 1.12 4.51 0.35", "W 1.12 1.89 1.45", "W -1.12 4.04 2.12", "W 3.36 1.35 2.86", "W 1.12 3.48 3.60", "W 1.12 0.82 4.37", "W -1.12 2.94 5.09", "W 3.36 0.30 5.84", "W 1.12 2.42 6.60", "W -1.12 4.53 7.35", "W 3.36 1.90 8.08", "W 1.12 4.02 8.82", "W 1.12 1.36 9.59", "W -1.12 3.49 10.35", "W 3.36 0.78 11.02", "W 1.12 2.95 11.74", "W 3.36 2.34 13.10", "W 1.12 0.25 13.40", "W 1.12 2.87 14.50", "W 3.36 0.71 15.16", "W -1.12 3.41 15.91", "W 1.12 1.27 16.65", "W 1.12 3.93 17.41", "W 3.36 1.81 18.14", "W -1.12 4.45 18.89", "W 1.12 2.33 19.64", "W 3.36 0.22 20.39", "W -1.12 2.86 21.13", "W 1.12 0.73 21.87", "W 1.12 3.40 22.63", "W 3.36 1.26 23.40", "W -1.12 3.97 24.07", "W 1.12 1.80 24.79"]}, "run_times": ["search for the boundary's low forms, on the learned potential NEP89 (in LAMMPS) and the learned potential PET-MAD, 2 runs: 659 to 764 s each on 16 vCPUs (Intel Xeon).", "r²SCAN relaxation of the bulk, in our DFT code (1 atoms): 18 s on 16 vCPUs (AMD EPYC).", "r²SCAN relaxation of one form of the boundary, with single points of it and of the perfect crystal, in our DFT code, 2 runs (34 atoms): 150 to 172 s each on 8 vCPUs (AMD EPYC).", "search for the boundary's lowest vacancy and self-interstitial, on the search's potentials (136 atoms): 78 s on 16 vCPUs (AMD EPYC).", "r²SCAN relaxation of the boundary's supercell, in our DFT code, 2 runs (136 atoms): 87 to 160 s each on 16 vCPUs (AMD EPYC).", "search for the weakest cut, on the learned potential PET-MAD (34 atoms): 51 s on 16 vCPUs (AMD EPYC).", "r²SCAN relaxation and single point of the cleaved cell, in our DFT code (34 atoms): 328 s on 16 vCPUs (AMD EPYC).", "r²SCAN single points of the bicrystal and the perfect crystal, in our DFT code (34 atoms): 170 s on 16 vCPUs (AMD EPYC).", "PBEsol relaxation of the bulk, in our DFT code (1 atoms): 13 s on 16 vCPUs (AMD EPYC).", "PBEsol single points of the bicrystal and the perfect crystal, in our DFT code (34 atoms): 158 s on 8 vCPUs (AMD EPYC).", "PBEsol single point of the cleaved cell, in our DFT code (34 atoms): 116 s on 16 vCPUs (AMD EPYC).", "RPBE relaxation of the bulk, in our DFT code (1 atoms): 14 s on 16 vCPUs (AMD EPYC).", "RPBE single points of the bicrystal and the perfect crystal, in our DFT code (34 atoms): 163 s on 8 vCPUs (AMD EPYC).", "RPBE single point of the cleaved cell, in our DFT code (34 atoms): 126 s on 16 vCPUs (AMD EPYC)."]}